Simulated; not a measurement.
{"series": "The ions of ReX2, in the gas", "what_changes": "the ligand X", "about": "These values are gathered from the members' own records, and the series may have further members that aren't given here. A pair of members is compared in the methods that have both. The methods disagree on it if two put it in opposite orders, each by more than any stated margin, and it's otherwise too close to tell if one is within that margin. Signs are counted likewise. A percentage is null where the mean size is within the margin. Agreement between methods doesn't show that they're right.", "quantities": [{"quantity": "the vertical ionisation energy, in eV", "methods_and_checks": ["Single points in PySCF, in a triple-zeta basis with diffuse functions (quadruple zeta for CCSD(T)), on ωB97X-D3(BJ) structures, with a shared spin–orbit shift and, unless the value is vertical, zero-point energy. A member may never have been made. The check that follows covers only the members that are marked as within it. On 24 measured vertical ionisation energies of transition metals' compounds (d⁰ and d¹⁰ halides and oxides, metallocenes and two carbonyls), ωB97M-V is off by a mean of 0.22 eV (2.3%), which passes the limit of 5% that was set beforehand, as do its trends."], "members": [{"member": "ReH2 (X = H)", "note": "In the reference determinant of B2GP-PLYP-D3(BJ), ReH2⁺ at the neutral's structure is a mixture of spins (⟨S²⟩ is 6.60, against 6.00 for a pure quintet), which makes B2GP-PLYP-D3(BJ) less sure. The quartet of ReH2 lies too close to its sextet to be sure of its spin.", "ωB97M-V": 8.97, "PBE0-D3(BJ)": 8.82, "r²SCAN-D4": 8.75, "B2GP-PLYP-D3(BJ)": 8.86, "CCSD(T)": 8.91}, {"member": "ReF2 (X = F)", "ωB97M-V": 9.89, "PBE0-D3(BJ)": 9.93, "r²SCAN-D4": 9.73, "B2GP-PLYP-D3(BJ)": 9.87, "CCSD(T)": 9.91}, {"member": "ReCl2 (X = Cl)", "ωB97M-V": 9.49, "PBE0-D3(BJ)": 9.37, "r²SCAN-D4": 9.18, "B2GP-PLYP-D3(BJ)": 9.36, "CCSD(T)": 9.43}, {"member": "ReBr2 (X = Br)", "ωB97M-V": 9.19, "PBE0-D3(BJ)": 8.97, "r²SCAN-D4": 8.79, "B2GP-PLYP-D3(BJ)": 9.0, "CCSD(T)": 9.05}, {"member": "ReI2 (X = I)", "note": "In the reference determinant of B2GP-PLYP-D3(BJ), ReI2⁺ at the neutral's structure is a mixture of spins (⟨S²⟩ is 6.49, against 6.00 for a pure quintet), which makes B2GP-PLYP-D3(BJ) less sure.", "ωB97M-V": 8.66, "PBE0-D3(BJ)": 8.37, "r²SCAN-D4": 8.21, "B2GP-PLYP-D3(BJ)": 8.43, "CCSD(T)": 8.41}, {"member": "Re(OH)2 (X = OH, hydroxo)", "note": "The spin–orbit shift, which is only rough for a transition metal's ions, is 0.41 eV for this value. The doublet of Re(OH)2 lies too close to its quartet to be sure of its spin.", "ωB97M-V": 8.49, "PBE0-D3(BJ)": 8.1, "r²SCAN-D4": 7.96, "B2GP-PLYP-D3(BJ)": 8.28, "CCSD(T)": 8.24}], "agreement": {"margin": 0.05, "all methods": {"on_each_member's_sign": {"agree": 6, "disagree": 0}, "on_each_pair's_order": {"agree": 14, "disagree": 0, "too_close_to_tell": 1}}, "PBE0-D3(BJ) against ωB97M-V": {"on_each_member's_sign": {"agree": 6, "disagree": 0}, "on_each_pair's_order": {"agree": 15, "disagree": 0}, "mean_difference": -0.188, "mean_absolute_difference_as_percent_of_the_mean_size": 2.2, "mean_absolute_difference_in_changes_between_members_as_percent_of_their_mean_size": 28.1}, "r²SCAN-D4 against ωB97M-V": {"on_each_member's_sign": {"agree": 6, "disagree": 0}, "on_each_pair's_order": {"agree": 14, "disagree": 0, "too_close_to_tell": 1}, "mean_difference": -0.345, "mean_absolute_difference_as_percent_of_the_mean_size": 3.8, "mean_absolute_difference_in_changes_between_members_as_percent_of_their_mean_size": 27.1}, "B2GP-PLYP-D3(BJ) against ωB97M-V": {"on_each_member's_sign": {"agree": 6, "disagree": 0}, "on_each_pair's_order": {"agree": 15, "disagree": 0}, "mean_difference": -0.148, "mean_absolute_difference_as_percent_of_the_mean_size": 1.6, "mean_absolute_difference_in_changes_between_members_as_percent_of_their_mean_size": 14.5}, "CCSD(T) against ωB97M-V": {"on_each_member's_sign": {"agree": 6, "disagree": 0}, "on_each_pair's_order": {"agree": 15, "disagree": 0}, "mean_difference": -0.123, "mean_absolute_difference_as_percent_of_the_mean_size": 1.4, "mean_absolute_difference_in_changes_between_members_as_percent_of_their_mean_size": 20.6}}}, {"quantity": "the adiabatic ionisation energy, in eV", "methods_and_checks": ["Single points in PySCF, in a triple-zeta basis with diffuse functions (quadruple zeta for CCSD(T)), on ωB97X-D3(BJ) structures, with a shared spin–orbit shift and, unless the value is vertical, zero-point energy. A member may never have been made. Each ion has the lowest form that any start reached. Other isomers weren't searched for, and may lie lower. The check that follows covers only the members that are marked as within it. On 23 measured adiabatic ionisation energies of transition metals' compounds (small oxides, carbonyls, Cp compounds and three monofluorides), ωB97M-V is off by a mean of 0.22 eV (2.9%), which passes the limit of 5% that was set beforehand, as do its trends."], "members": [{"member": "ReH2 (X = H)", "note": "The quartet of ReH2 lies too close to its sextet to be sure of its spin.", "ωB97M-V": 7.57, "PBE0-D3(BJ)": 7.55, "r²SCAN-D4": 7.51, "B2GP-PLYP-D3(BJ)": 7.48, "CCSD(T)": 7.58}, {"member": "ReF2 (X = F)", "ωB97M-V": 9.08, "PBE0-D3(BJ)": 9.12, "r²SCAN-D4": 8.97, "B2GP-PLYP-D3(BJ)": 9.13, "CCSD(T)": 9.26}, {"member": "ReCl2 (X = Cl)", "ωB97M-V": 8.88, "PBE0-D3(BJ)": 8.82, "r²SCAN-D4": 8.68, "B2GP-PLYP-D3(BJ)": 8.8, "CCSD(T)": 8.98}, {"member": "ReBr2 (X = Br)", "ωB97M-V": 8.73, "PBE0-D3(BJ)": 8.62, "r²SCAN-D4": 8.48, "B2GP-PLYP-D3(BJ)": 8.57, "CCSD(T)": 8.79}, {"member": "ReI2 (X = I)", "ωB97M-V": 8.5, "PBE0-D3(BJ)": 8.33, "r²SCAN-D4": 8.19, "B2GP-PLYP-D3(BJ)": 8.22, "CCSD(T)": 8.42}, {"member": "Re(OH)2 (X = OH, hydroxo)", "note": "The methods disagree on the spin of Re(OH)2⁺: the quintet is lower in PBE0-D3(BJ) and r²SCAN-D4, by up to 0.07 eV. The relaxed Re(OH)2⁺ is taken as the triplet in every method. The doublet of Re(OH)2 lies too close to its quartet to be sure of its spin.", "ωB97M-V": 7.64, "PBE0-D3(BJ)": 7.5, "r²SCAN-D4": 7.37, "B2GP-PLYP-D3(BJ)": 7.48, "CCSD(T)": 7.6}], "agreement": {"margin": 0.05, "all methods": {"on_each_member's_sign": {"agree": 6, "disagree": 0}, "on_each_pair's_order": {"agree": 14, "disagree": 1}}, "PBE0-D3(BJ) against ωB97M-V": {"on_each_member's_sign": {"agree": 6, "disagree": 0}, "on_each_pair's_order": {"agree": 14, "disagree": 0, "too_close_to_tell": 1}, "mean_difference": -0.0767, "mean_absolute_difference_as_percent_of_the_mean_size": 1.1, "mean_absolute_difference_in_changes_between_members_as_percent_of_their_mean_size": 12.7}, "r²SCAN-D4 against ωB97M-V": {"on_each_member's_sign": {"agree": 6, "disagree": 0}, "on_each_pair's_order": {"agree": 14, "disagree": 1}, "mean_difference": -0.2, "mean_absolute_difference_as_percent_of_the_mean_size": 2.4, "mean_absolute_difference_in_changes_between_members_as_percent_of_their_mean_size": 15.5}, "B2GP-PLYP-D3(BJ) against ωB97M-V": {"on_each_member's_sign": {"agree": 6, "disagree": 0}, "on_each_pair's_order": {"agree": 14, "disagree": 0, "too_close_to_tell": 1}, "mean_difference": -0.12, "mean_absolute_difference_as_percent_of_the_mean_size": 1.6, "mean_absolute_difference_in_changes_between_members_as_percent_of_their_mean_size": 17.0}, "CCSD(T) against ωB97M-V": {"on_each_member's_sign": {"agree": 6, "disagree": 0}, "on_each_pair's_order": {"agree": 14, "disagree": 0, "too_close_to_tell": 1}, "mean_difference": 0.0383, "mean_absolute_difference_as_percent_of_the_mean_size": 0.9, "mean_absolute_difference_in_changes_between_members_as_percent_of_their_mean_size": 15.4}}}, {"quantity": "the adiabatic electron affinity, in eV", "methods_and_checks": ["Single points in PySCF, in a triple-zeta basis with diffuse functions (quadruple zeta for CCSD(T)), on ωB97X-D3(BJ) structures, with a shared spin–orbit shift and, unless the value is vertical, zero-point energy. A member may never have been made. Each ion has the lowest form that any start reached. Other isomers weren't searched for, and may lie lower. The check that follows covers only the members that are marked as within it. On 36 measured adiabatic electron affinities of transition metals' compounds (mostly oxides and carbonyls, with only two halides), ωB97M-V is off by a mean of 0.20 eV (9.8%), which passes the limit of 12% that was set beforehand, as do its trends."], "members": [{"member": "ReH2 (X = H)", "note": "The quartet of ReH2 lies too close to its sextet to be sure of its spin.", "ωB97M-V": 1.55, "PBE0-D3(BJ)": 1.24, "r²SCAN-D4": 1.16, "B2GP-PLYP-D3(BJ)": 1.42, "CCSD(T)": 1.4}, {"member": "ReF2 (X = F)", "ωB97M-V": 2.09, "PBE0-D3(BJ)": 1.71, "r²SCAN-D4": 1.63, "B2GP-PLYP-D3(BJ)": 1.96, "CCSD(T)": 1.92}, {"member": "ReCl2 (X = Cl)", "ωB97M-V": 2.44, "PBE0-D3(BJ)": 2.05, "r²SCAN-D4": 1.93, "B2GP-PLYP-D3(BJ)": 2.3, "CCSD(T)": 2.24}, {"member": "ReBr2 (X = Br)", "ωB97M-V": 2.49, "PBE0-D3(BJ)": 2.09, "r²SCAN-D4": 1.97, "B2GP-PLYP-D3(BJ)": 2.35, "CCSD(T)": 2.3}, {"member": "ReI2 (X = I)", "ωB97M-V": 2.58, "PBE0-D3(BJ)": 2.17, "r²SCAN-D4": 2.02, "B2GP-PLYP-D3(BJ)": 2.4, "CCSD(T)": 2.36}, {"member": "Re(OH)2 (X = OH, hydroxo)", "note": "The spin–orbit shift, which is only rough for a transition metal's ions, is 0.45 eV for this value. The doublet of Re(OH)2 lies too close to its quartet to be sure of its spin.", "ωB97M-V": 0.88, "PBE0-D3(BJ)": 0.86, "r²SCAN-D4": 0.77, "B2GP-PLYP-D3(BJ)": 0.89, "CCSD(T)": 1.04}], "agreement": {"margin": 0.05, "all methods": {"on_each_member's_sign": {"agree": 6, "disagree": 0}, "on_each_pair's_order": {"agree": 13, "disagree": 0, "too_close_to_tell": 2}}, "PBE0-D3(BJ) against ωB97M-V": {"on_each_member's_sign": {"agree": 6, "disagree": 0}, "on_each_pair's_order": {"agree": 14, "disagree": 0, "too_close_to_tell": 1}, "mean_difference": -0.318, "mean_absolute_difference_as_percent_of_the_mean_size": 15.9, "mean_absolute_difference_in_changes_between_members_as_percent_of_their_mean_size": 19.1}, "r²SCAN-D4 against ωB97M-V": {"on_each_member's_sign": {"agree": 6, "disagree": 0}, "on_each_pair's_order": {"agree": 13, "disagree": 0, "too_close_to_tell": 2}, "mean_difference": -0.425, "mean_absolute_difference_as_percent_of_the_mean_size": 21.2, "mean_absolute_difference_in_changes_between_members_as_percent_of_their_mean_size": 23.1}, "B2GP-PLYP-D3(BJ) against ωB97M-V": {"on_each_member's_sign": {"agree": 6, "disagree": 0}, "on_each_pair's_order": {"agree": 13, "disagree": 0, "too_close_to_tell": 2}, "mean_difference": -0.118, "mean_absolute_difference_as_percent_of_the_mean_size": 6.1, "mean_absolute_difference_in_changes_between_members_as_percent_of_their_mean_size": 8.5}, "CCSD(T) against ωB97M-V": {"on_each_member's_sign": {"agree": 6, "disagree": 0}, "on_each_pair's_order": {"agree": 14, "disagree": 0, "too_close_to_tell": 1}, "mean_difference": -0.128, "mean_absolute_difference_as_percent_of_the_mean_size": 9.1, "mean_absolute_difference_in_changes_between_members_as_percent_of_their_mean_size": 17.7}}}, {"quantity": "the peak of the total cross section for ionisation by electrons, in Å²", "methods_and_checks": ["The binary-encounter-Bethe (BEB) model, on PySCF's Hartree–Fock orbitals with its threshold moved to DFT's ionisation energy, or on G₀W₀'s levels from ωB97X-D3(BJ). Both have core potentials beyond Ne. On 1 measured peak cross section of a transition metal's compound, BEB on Hartree–Fock's levels is off by 0.30 Å² (2.0%), but that is too few to judge."], "members": [{"member": "ReH2 (X = H)", "note": "The quartet of ReH2 lies too close to its sextet to be sure of its spin.", "BEB on Hartree–Fock's levels": 6.43, "BEB on G₀W₀'s levels": 7.3}, {"member": "ReF2 (X = F)", "BEB on Hartree–Fock's levels": 6.8, "BEB on G₀W₀'s levels": 7.98}, {"member": "ReCl2 (X = Cl)", "BEB on Hartree–Fock's levels": 11.3, "BEB on G₀W₀'s levels": 12.8}, {"member": "ReBr2 (X = Br)", "BEB on Hartree–Fock's levels": 12.9, "BEB on G₀W₀'s levels": 14.6}, {"member": "ReI2 (X = I)", "BEB on Hartree–Fock's levels": 15.4, "BEB on G₀W₀'s levels": 17.2}, {"member": "Re(OH)2 (X = OH, hydroxo)", "note": "The doublet of Re(OH)2 lies too close to its quartet to be sure of its spin.", "BEB on Hartree–Fock's levels": 8.58, "BEB on G₀W₀'s levels": 10.5}], "agreement": {"BEB on G₀W₀'s levels against BEB on Hartree–Fock's levels": {"on_each_member's_sign": {"agree": 6, "disagree": 0}, "on_each_pair's_order": {"agree": 15, "disagree": 0}, "mean_difference": 1.49, "mean_absolute_difference_as_percent_of_the_mean_size": 14.6, "mean_absolute_difference_in_changes_between_members_as_percent_of_their_mean_size": 11.1}}}, {"quantity": "the mean static electronic polarisability, in Å³", "methods_and_checks": ["ωB97M-V without its VV10 term, in PySCF, with all electrons in x2c-TZVPPall and diffuse functions. The polarisability is the electronic part alone, from the dipole in small static fields. The check that follows covers only the members that are marked as within it. On 16 measured polarisabilities (of hydrides, halides, three metallocenes and OsO4), ωB97M-V is off by a mean of 0.31 Å³ (3.6%), which passes the limit of 6% that was set beforehand, as do its trends."], "members": [{"member": "ReH2 (X = H)", "note": "The quartet of ReH2 lies too close to its sextet to be sure of its spin.", "ωB97M-V": 7.0}, {"member": "ReF2 (X = F)", "ωB97M-V": 5.77}, {"member": "ReCl2 (X = Cl)", "ωB97M-V": 10.3}, {"member": "ReBr2 (X = Br)", "ωB97M-V": 12.8}, {"member": "ReI2 (X = I)", "ωB97M-V": 17.4}, {"member": "Re(OH)2 (X = OH, hydroxo)", "note": "The doublet of Re(OH)2 lies too close to its quartet to be sure of its spin.", "ωB97M-V": 8.49}]}]}